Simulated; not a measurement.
{"step": "CoH(PF3)2* → Co(PF3)2* + H*", "face": "Co(0001)", "about": "Part of a network of reactions for the thermal atomic layer deposition of Co on itself. The slab was cut from the crystal at rev-vdW-DF2's lattice (a = 2.478, c = 4.003 Å), and is 6.0 Å thick, with its lowest 50% of atoms held. It's a magnet in rev-vdW-DF2, with up to 1.7 μB on an atom, and the learned potentials that proposed its structures take no spin. In rev-vdW-DF2's tests of this slab with Cl, CO and an adatom, a finer k-mesh than the energies' moved an energy of adsorption by up to 0.02 eV (1.2%), a wider cell (where the site was the same) by 0.01 eV (0.7%), and more held layers by 0.02 eV (0.9%), where the percentages are of those energies' mean size. r²SCAN+rVV10 makes the clean slab a stronger magnet than rev-vdW-DF2 does (1.80 μB an atom against 1.67), and can stand apart on it: counted from CH₄ and H₂, it puts a C atom 0.67 eV higher, against at most 0.13 on the pure metals without spin.", "method": "Plane-wave PAW DFT in our DFT code. rev-vdW-DF2 made the structures and vibrations, from starts that learned potentials proposed, and r²SCAN+rVV10, optB88-vdW and RPBE are single points on those structures. optB88-vdW is close kin to rev-vdW-DF2, so their agreement shows little, and RPBE has no dispersion, so it binds large fragments too weakly. A star marks what is adsorbed. Each fragment is alone in its cell on a clean face, where a film that grows is crowded and rough. Energies are electronic, with no zero-point energy unless they say so. The slab is Co64, with its lowest 32 atoms held, in a cell of 0.85 nm² by 22.5 Å, with a dipole correction. Its k-mesh is 2×2 shifted for structures and 3×3 shifted for energies, which are extrapolated from a Gaussian smearing of 0.2 eV. Each energy had a search for lower electronic states. rev-vdW-DF2's also tested for a magnet, and the other methods have spin only where it found one. Wavenumbers are with the slab held still, so by the reduced mass the stretch of a bond to one of its atoms is too low, by up to about half where that atom is much the lighter. Reactants and products are each at their lowest found, and apart, from runs that aren't among those timed here. Atoms count as bonded within 1.22 times the sum of their covalent radii plus 0.1 Å, and hollows of different stacking aren't told apart.", "search": "The learned potential PET-MAD began 18 scans and 40 guesses with the bonds half made, and refined the lowest, which it also tried at 24 other places. Another learned potential climbed from 32 copies of the lowest tops. DFT tried 3 of the lowest paths, and a lower one may exist. Moves between sites and conformers are taken to be faster than the step. One calculator jumped between all these structures, which is the likely cause of any warning on its trajectory's energy.", "known_errors": ["Against 15 barriers of small molecules on Ru, Rh, Ir and NiAl, derived from measurements (three are those of functionals that match molecular beams, one of them RPBE), the mean absolute error was 0.41 eV (46% of the mean size) in rev-vdW-DF2, 0.50 (55%) in r²SCAN+rVV10, 0.35 (39%) in optB88-vdW and 0.16 (18%) in RPBE. On average rev-vdW-DF2 put the 7 from the gas 0.56 eV (77%) too low, the 5 splittings on the surface 0.29 eV (31%) too low and the 3 recombinations 0.28 eV (22%) too high. In rev-vdW-DF2, 29 differences between them of over 0.2 eV (0.87 on average) were 58% off, and 86% had the right sign. So rev-vdW-DF2 missed our pass mark (0.2 eV and 25%, with differences under 50% off and 85% right in sign). RPBE met it. Trends between faces are barely tested. No measured case had a halogen, a precursor or a large ligand, or was on Mo or a silicide.", "In all 26 whole reactions that were checked against tabulated enthalpies (of metal halides, carbonyls and RuO₄), all four methods put the way from the gaseous precursor to the film too far uphill, by a mean 1.6 to 1.9 eV a molecule (47% to 57% of the mean size). Their spread doesn't show this error, and how it's shared among the steps is unknown.", "A random 162 steps were searched again on PET-MAD alone, about three times as hard and from another seed. In rev-vdW-DF2 its top was over 0.1 eV lower (about 14% of a typical barrier) in 24, and that much higher in 11. Only 10 of the lower ones were converged saddles that lead to the products, and those were at most 0.5 eV lower.", "As a test of the program alone, VASP made r²SCAN+rVV10 single points on the same structures for 1099 steps of smaller fragments without spin. Its barriers differed from our DFT code's by a mean 0.004 eV (0.6% of their mean size), and by at most 0.03."], "outcome": "The top is a saddle that was converged on DFT's forces, with a negative curvature along its mode. DFT relaxations from its two sides gave the structures before and after it. Those could stop at 0.05 eV/Å, so either may be a shelf and no true minimum.", "top_above_the_reactants_eV": {"r²SCAN+rVV10": 0.34, "optB88-vdW": 0.39, "RPBE": 0.53}, "reaction_energy_eV": {"rev-vdW-DF2": -0.36, "r²SCAN+rVV10": -0.6, "optB88-vdW": -0.32, "RPBE": 0.05, "range": "0.65 eV, 195% of their mean size (0.28 eV without RPBE)", "signs": "differ, but only by RPBE's"}, "rates": {"about": "By transition-state theory, at kT/h over the highest in free energy of the top and the two sides, with no tunnelling, diffusion or count of equivalent paths. Where two fragments meet, a constant is per site, and is to be multiplied by both coverages. The adsorbate's atoms vibrate harmonically on a rigid slab, with imaginary modes and those under 50 cm⁻¹ raised to that, which understates the entropy of what is loosely bound.", "°C": [200, 300, 400], "forward": {"rev-vdW-DF2_zero_point_change_to_the_top_eV": -0.04, "rev-vdW-DF2_prefactor_over_the_top_at_300_°C_per_s": "1.1e+13", "log10_rate_constant_per_s": {"rev-vdW-DF2": [9.4, 10.1, 10.6], "r²SCAN+rVV10": [9.8, 10.4, 10.8], "optB88-vdW": [9.3, 10.0, 10.5], "RPBE": [7.8, 8.8, 9.5], "range": [2.0, 1.6, 1.3], "range_without_RPBE": [0.5, 0.4, 0.3]}}, "backward": {"rev-vdW-DF2_zero_point_change_to_the_top_eV": -0.04, "rev-vdW-DF2_prefactor_over_the_top_at_300_°C_per_s": "2.2e+13", "log10_rate_constant_per_s": {"rev-vdW-DF2": [5.8, 7.2, 8.1], "r²SCAN+rVV10": [3.6, 5.4, 6.6], "optB88-vdW": [6.2, 7.5, 8.4], "RPBE": [8.6, 9.5, 10.1], "range": [5.0, 4.1, 3.5], "range_without_RPBE": [2.6, 2.1, 1.8]}}}, "in_rev-vdW-DF2": {"apart": {"CoH(PF3)2*": "Co to 3 Co; H to 2 Co", "Co(PF3)2*": "Co to 3 Co; P to 1 Co (×2)", "H*": "H to 3 Co"}, "along_the_path": {"before": {"eV_against_the_top_on_the_structures_mesh": -0.21, "parting_Co1–H10_Å": 1.75, "bonded": "Co to 3 Co; P to 1 Co; H to 2 Co"}, "top": {"eV_against_the_top_on_the_structures_mesh": 0.0, "parting_Co1–H10_Å": 2.77, "bonded": "Co to 3 Co; P to 1 Co; H to 2 Co"}, "after": {"eV_against_the_top_on_the_structures_mesh": -0.19, "parting_Co1–H10_Å": 3.55, "bonded": "Co to 3 Co; P to 1 Co; H to 3 Co"}}, "at_the_top": {"bonds_to_the_slab_Å": {"Co1–Co(s)": [2.21, 2.32, 2.48], "P3–Co(s)": [2.13], "H10–Co(s)": [1.66, 1.69]}, "own_bonds_Å": {"Co1–P3": 2.32, "F2–P3": 1.65, "P3–F4": 1.61, "P3–F5": 1.59, "Co1–P7": 2.11, "F6–P7": 1.58, "P7–F8": 1.58, "P7–F9": 1.58}, "bader_charge_e": -0.47, "bader_charges_e": {"Co1": 0.13, "F2": -0.8, "P3": 2.1, "F4": -0.79, "F5": -0.8, "F6": -0.8, "P7": 2.34, "F8": -0.8, "F9": -0.78}, "work_function_eV": {"clean": 5.21, "with_it": 5.53}, "d_band_centre_of_the_bonded_atoms_when_clean_eV": -1.39, "moment_of_the_cell_μB": {"clean": 106.89, "with_it": 106.67}, "largest_move_of_a_slab_atom_Å": 0.18, "wavenumbers_cm-1": "488i 27 30 34 46 63 69 92 99 122 143 177 179 199 217 282 305 339 342 362 470 483 623 731 785 806 821 835 1027 1240", "structure_Å": "Co1 0.00 0.00 1.78; F2 2.79 -2.69 2.42; P3 1.82 -1.36 2.27; F4 0.79 -1.98 3.35; F5 2.73 -0.48 3.22; F6 -0.94 2.65 3.31; P7 0.12 1.48 3.28; F8 1.42 2.37 3.33; F9 0.06 1.09 4.81; H10 -2.70 0.03 1.16; Co(s) -0.96 -1.07 -0.03; Co(s) 0.36 1.22 -0.02; Co(s) 1.57 -1.04 0.17; Co(s) -2.11 1.12 0.07; Co(s) -3.39 -1.02 0.02"}}, "notes_on_the_results": {"doubts": ["Co(PF3)2* has a ligand that touches its Co only by another atom than the usual P, which is 3.13 Å away.", "Co(PF3)2* has a ligand that touches its Co only by another atom than the usual P, which is 3.13 Å away."]}, "run_times": ["a search for a fragment's poses with the learned potential PET-MAD (74 atoms): 959 s on 16 vCPUs (AMD EPYC).", "a search for a step's saddles with the learned potential PET-MAD (74 atoms): 1,148 s on 16 vCPUs (AMD EPYC).", "rev-vdW-DF2 search for a saddle and its ends in our DFT code, with the learned potential PET-MAD choosing the steps, 2 runs (74 atoms): 670 to 4,292 s each on 16 vCPUs (AMD EPYC, Intel Xeon).", "rev-vdW-DF2 relaxation of a slab in our DFT code (64 atoms): 82 s on 16 vCPUs (Intel Xeon).", "rev-vdW-DF2 single point on a slab in our DFT code, with a search for lower electronic states, 3 runs (64 to 74 atoms): 138 to 318 s each on 16 vCPUs (Intel Xeon).", "r²SCAN+rVV10 single point on a slab in our DFT code, with a search for lower electronic states, 2 runs (64 to 74 atoms): 241 to 555 s each on 16 vCPUs (AMD EPYC, Intel Xeon).", "optB88-vdW single point on a slab in our DFT code, with a search for lower electronic states, 2 runs (64 to 74 atoms): 277 to 320 s each on 16 vCPUs (Intel Xeon).", "RPBE single point on a slab in our DFT code, with a search for lower electronic states, 2 runs (64 to 74 atoms): 124 to 257 s each on 16 vCPUs (AMD EPYC, Intel Xeon).", "searches for saddles and their ends with a learned potential, and not DFT (74 atoms): 29 s on one shared H100.", "rev-vdW-DF2 force constants of an adsorbate by finite differences in our DFT code, 2 runs (74 atoms): 781 to 1,156 s each on 16 vCPUs (Intel Xeon)."]}